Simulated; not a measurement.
{"formula": "ScAg2Au", "space_group": "Pmmn", "property": "plasma frequency and Fermi velocity", "method": {"name": "r²SCAN", "program": "The DFT code and BoltzTraP2 26.3.1", "known_error": "In our tests on 28 metals, its plasma frequencies missed the measured ones by 13% in the median and were mostly too high, most of all in the magnets Fe and FeSn, at 1.7 and 2.6 times the measured."}, "notes": ["BoltzTraP2 interpolated the bands from 1620 irreducible k-points. The sums over the Fermi surface are at 300 K, without spin–orbit coupling. The plasma frequency is Drude's, unscreened. All electrons are taken to have one mean free path λ, which isn't calculated. Correlations that make electrons heavier are left out."], "values": {"plasma_frequency_eV": 4.17, "rms_fermi_velocity_1e5_m_per_s": 5.52, "resistivity_times_mean_free_path_1e-16_ohm_m2": 17.4, "lowest_plasma_frequency_eV": 3.5, "highest_plasma_frequency_eV": 4.5, "resistivity_times_mean_free_path_along_best_axis_1e-16_ohm_m2": 15.2, "resistivity_times_mean_free_path_along_worst_axis_1e-16_ohm_m2": 24.3}, "structure": {"origin_choice": 2, "cell": {"a": 4.861, "b": 5.766, "c": 5.139}, "sites": [["Sc", "2a", 0.25, 0.25, 0.1352], ["Ag", "4e", 0.25, 0.5024, 0.6454], ["Au", "2b", 0.25, 0.75, 0.1479]], "relaxed_in": "r²SCAN", "starting_structure": "a calculated one from the Open Quantum Materials Database"}, "ground_state": {"method": "r²SCAN", "program": "dft", "energy_above_hull_meV_per_atom": 44, "magnetic_order": "none"}, "notes_on_the_results": {"notes": ["The plasma frequency is 4.50 eV along b, 4.45 along a and 3.50 along c, with a root mean square of 4.17. On their own k-mesh, these sums have 0.39 states per eV and atom at the Fermi level.", "The resistivity times λ is 15.2 × 10⁻¹⁶ Ω m² along a, 15.3 along b and 24.3 along c, with a harmonic mean of 17.4."]}, "run_times": {"this_property": ["r²SCAN single point with band energies (8 atoms, 300 k-points, bands at 100 k-points): 24 s on 4 vCPUs (AMD EPYC).", "r²SCAN single point with band energies, 7 runs (8 atoms, 300 k-points): from 7 s (bands at 250 k-points) to 23 s (bands at 320 k-points) on 16 vCPUs, summing to 1.7 min.", "BoltzTraP2, band interpolation and Boltzmann transport, 4 runs (8 atoms, 4 bands): from 5 s (250 irreducible k-points) to 22 s (1,620 irreducible k-points) on 4 vCPUs (AMD EPYC), summing to 41 s.", "Together these used 31 vCPU-minutes."]}}